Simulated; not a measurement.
{"formula": "Cs2Ag2HgCl6", "space_group": "R-3m", "property": "refractive index and optical absorption", "method": {"name": "r²SCAN+rVV10 by independent particles, moved to HSE06's gap, without excitons, local fields, phonons or spin–orbit coupling", "program": "dft", "known_error": "In our tests on 54 crystals with direct gaps over 1.2 eV, it missed the refractive index measured below the gap by 3% on average, while Abbe numbers were about a quarter too high, and absorption near the edge was often only half the measured."}, "notes": ["If p, d or f levels of Hg form a band edge, spin–orbit coupling mixes them, which can brighten a weak or forbidden transition, though not one that parity forbids, and can shrink the spread between polarisations.", "The onsets share the error of HSE06's gap. In our tests on 80 compounds of Cu or Ag, HSE06 missed the measured gap by 0.35 eV on average, and was usually too narrow.", "The remaining notes are on the crystal's structure and ground state.", "r²SCAN+rVV10 puts Cu's and Ag's filled d levels too high, so such a compound's gap is typically 1 to 2 eV too narrow, and can close."], "caution": "Some of these results are doubtful; see the notes after them.", "structure": {"cell": {"a": 7.799, "c": 19.214}, "sites": [["Cs", "6c", 0, 0, 0.2367], ["Ag", "6c", 0, 0, 0.4265], ["Hg", "3a", 0, 0, 0], ["Cl", "18h", 0.1522, 0.8478, 0.0874]], "relaxed_in": "r²SCAN+rVV10", "starting_structure": "a calculated one from the Alexandria database"}, "values": {"refractive_index_at_long_wavelengths": 1.87, "electronic_permittivity": 3.48, "refractive_index_at_589_nm": 1.95, "refractive_index_at_589_nm_by_polarisation": {"across c": 1.99, "along c": 1.89}, "birefringence_at_long_wavelengths": 0.057, "birefringence_at_589_nm": 0.1, "abbe_number": null, "onset_of_direct_absorption_at_1_per_μm_eV": 2.53, "onset_above_band_gap_eV": 0.33, "onset_of_direct_absorption_at_10_per_μm_eV": 3.87, "direct_absorption_at_589_nm_per_μm": 0, "efficiency_of_an_ideal_solar_cell_0.5_μm_thick_by_direct_absorption_percent": 10.3}, "ground_state": {"method": "r²SCAN+rVV10", "program": "dft", "energy_above_hull_meV_per_atom": 66, "magnetic_order": "none"}, "notes_on_the_results": {"notes": ["Every transition is moved up by 0.86 eV, which makes the least direct gap 2.20 eV, as in HSE06. That is also its band gap.", "The transition across r²SCAN+rVV10's least direct gap, at Γ, is forbidden or nearly so: its Kane energy 2|p|²/m is under 0.01 eV. The first transition at that point whose mean Kane energy is 1 eV or more lies 0.31 eV higher.", "Direct absorption that is under 1 per μm, but can still matter in a thick piece, begins at the least direct gap of 2.20 eV.", "Some polarisation reaches 1 per μm at 2.52 eV, and at 3.24 eV all of them do, a spread of 0.72 eV. By axis, it is first reached at 2.52 eV across c and 3.24 eV along c.", "Up to 9 eV, the mean ε₂, smoothed by 0.1 eV, has peaks of 1.7 at 4.5 eV and 2.4 at 5.5 eV.", "The mean index rises by 0.1467 from 656 to 486 nm, for an Abbe number of 6.5, which doesn't count, since the crystal absorbs at or near those wavelengths.", "Sunlight (AM1.5G) offers 10.6 mA/cm² above the band gap of 2.20 eV, of which a film 500 nm thick on a mirror, with no reflection at its front, absorbs 5.9. With only the radiative loss of a perfect absorber with that gap, a film's efficiency would be 10.3%.", "Spin–orbit coupling, which is left out, narrows the least direct gap by 0.06 eV, and may move the onsets by as much."]}, "run_times": {"this_property": ["HSE06 single point (11 atoms, 4×4×4 k-mesh): 27 s on 16 vCPUs (Intel Xeon).", "r²SCAN+rVV10 single point with independent-particle optics (11 atoms, 4×4×4 k-mesh, 119 bands, k·p interpolation between the k-points): 59 s on 4 vCPUs (Intel Xeon).", "r²SCAN+rVV10 single point with independent-particle optics (11 atoms, 4×4×4 k-mesh, 1 k-point for the optics, 18 empty bands): 34 s on 4 vCPUs (Intel Xeon).", "Together these used 13 vCPU-minutes."]}}